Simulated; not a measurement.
{"formula": "Na8CmSi6O18", "space_group": "R-3m", "property": "relaxed structure and formation energy", "method": {"name": "r²SCAN", "program": "dft", "known_error": "On compounds of Pa to Cm in our tests, with or without rVV10, it missed over 50 measured formation enthalpies by 0.07 to 0.08 eV per atom and 147 volumes by 2.2% on average."}, "notes": ["DFT took every step of the relaxation. No distortion of lower symmetry was looked for, except any that an order of spins or orbitals brings, so the crystal may be unstable against one.", "The values with spin–orbit coupling rest on a further run, with no atom moved and the spins started along c. All the others leave it out. With Pa to Cm we haven't tested the coupling's effect on the formation energy against measurement, and it can differ much between functionals and between programs.", "The hull is built from a list of measured and predicted phases of these elements, in the same method. Most of those were relaxed by a learned potential and then loosely by DFT, which in a few left the potential's cell as it was.", "In our tests the cohesive energies of Th to Cm missed by up to 1 eV per atom.", "The density takes Cm's mass number as 247.", "A label such as Na1 counts that element's sites, in the structure's order.", "Our list of phases has no other structure of this formula, so none was compared.", "Nearly all the compounds of Cm from which the hull is built are copies of like elements' compounds, so a missing competing phase is likelier than usual.", "A partly filled 5f shell has several states in r²SCAN, and a calculation can end in one that is up to 0.1 eV per atom above the lowest, with another gap and another ranking of the magnetic orders.", "The moments on curium are the spins alone, without the orbital moment, which opposes the spin and is usually as large or larger. The real moments on curium, and their order, may be quite different, or they may vanish.", "Curium has no stable isotope, so this crystal is radioactive.", "Its two gaps alone don't show whether spin–orbit coupling has inverted the bands.", "r²SCAN can choose the wrong magnetic order, or give one to a crystal that really has none."], "caution": "Some of these results are doubtful; see the notes after them.", "structure": {"cell": {"a": 10.498, "c": 13.254}, "sites": [["Na", "6c", 0, 0, 0.2494], ["Na", "9d", 0.5, 0, 0.5], ["Na", "9e", 0.5, 0, 0], ["Cm", "3a", 0, 0, 0], ["Si", "18h", 0.149, 0.851, 0.5674], ["O", "18g", 0.2505, 0, 0.5], ["O", "18h", 0.0954, 0.9046, 0.1048], ["O", "18h", 0.1127, 0.8873, 0.6759]], "relaxed_in": "r²SCAN", "before_relaxation": {"source": "a guess, made by putting other elements into another crystal's structure, with its cell estimated from like compounds, by learned potentials and a fit to DFT's volumes", "space_group": "R-3m", "cell": {"a": 10.461, "c": 13.284}, "sites": [["Na", "6c", 0, 0, 0.2511], ["Na", "9d", 0.5, 0, 0.5], ["Na", "9e", 0.5, 0, 0], ["Cm", "3a", 0, 0, 0], ["Si", "18h", 0.1498, 0.8502, 0.5667], ["O", "18g", 0.2517, 0, 0.5], ["O", "18h", 0.0942, 0.9058, 0.1074], ["O", "18h", 0.114, 0.886, 0.6754]]}}, "values": {"formation_energy_eV_per_atom": -2.672, "energy_above_hull_meV_per_atom": 27, "cohesive_energy_eV_per_atom": 5.45, "band_gap_eV": 0.17, "gap_is_direct": true, "least_direct_gap_eV": 0.17, "density_g_per_cm3": 3.5, "volume_Å3_per_atom": 12.78, "magnetic_order": "ferromagnetic", "kind_of_order_is_decided_in_this_method": false, "net_moment_μB_per_formula_unit": 6.0, "formation_energy_with_spin_orbit_eV_per_atom": -2.68, "band_gap_with_spin_orbit_eV": 0.12, "dimensions_of_bonding": 3, "is_polar": false, "nearest_neighbours_Å": {"Si–O": 1.58, "Cm–O": 2.22, "Na–O": 2.28}, "neighbours": {"Na1": "6 O (3 at 2.28 and 3 at 2.58 Å) [NaO₆ octahedron, uneven bonds, angles 71 to 102°]", "Na2": "8 O (2 at 2.31, 2 at 2.62 and 4 at 2.76 Å, the nearest two 180° apart) [NaO₈ hexagonal bipyramid]", "Na3": "8 O at 2.68 Å", "Cm": "6 O at 2.22 Å [CmO₆ octahedron, angles 85 to 95°]", "Si": "4 O (1 at 1.58, 1 at 1.62 and 2 at 1.65 Å) [SiO₄ tetrahedron, angles 104 to 117°]", "O1": "2 Si at 1.65 Å (160° apart) and 3 Na (1 at 2.62 and 2 at 2.68 Å)", "O2": "1 Si at 1.62 Å, 1 Cm at 2.22 Å and 3 Na (1 at 2.58 and 2 at 2.76 Å)", "O3": "1 Si at 1.58 Å and 4 Na (1 at 2.28, 1 at 2.31 and 2 at 2.68 Å)"}, "shortest_distances_of_other_pairs_Å": {"Na–Si": 3.12, "Na–Na": 3.22, "Si–Si": 3.25, "Na–Cm": 3.31, "Cm–Si": 3.6}, "lowest_mixture_of_other_formulas": [{"formula": "Na2Si2O5", "space_group": "P2_1/c", "share_of_atoms": 0.409, "formation_energy_eV_per_atom": -2.728, "structure_is_from": "the Materials Project"}, {"formula": "Na2SiO3", "space_group": "Cmc2_1", "share_of_atoms": 0.364, "formation_energy_eV_per_atom": -2.555, "structure_is_from": "the Materials Project"}, {"formula": "NaCmSiO4", "space_group": "Pna2_1", "share_of_atoms": 0.212, "formation_energy_eV_per_atom": -3.08, "structure_is_by_analogy": true}, {"formula": "O2", "space_group": "C2/m", "share_of_atoms": 0.015, "formation_energy_eV_per_atom": -0.028, "structure_is_from": "the Materials Project"}], "energy_above_that_mixture_meV_per_atom": 27}, "notes_on_the_results": {"notes": ["Through its 6 O, Na1 shares faces with 3 Na and 1 Cm, edges with 3 Na, and corners with 6 Si. Through its 8 O, Na2 shares faces with 2 Na, edges with 4 Na, 2 Cm and 4 Si, and corners with 4 Na and 2 Si. Through its 8 O, Na3 shares edges with 6 Na and 6 Si, and corners with 8 Na. Through its 6 O, Cm shares faces with 2 Na, edges with 6 Na, and corners with 6 Si. Through its 4 O, Si shares edges with 5 Na, and corners with 3 Na, 1 Cm and 2 Si (Si–O–Si 160°).", "The formation energy is relative to bcc Na, antiferromagnetic distorted double hcp Cm, diamond Si and O₂ molecules.", "The relaxed crystal is itself among the listed phases, one built by analogy with a form of Na₈CeSi₆O₁₈.", "The magnetic order is undecided, since the lowest states are too close to rank with confidence. The spins lie 7.5 Å or more apart and hardly couple, so they would be paramagnetic at all but the lowest temperatures.", "The gap depends on the order: in r²SCAN and on the same k-points, another state, with opposed spins and no net moment, has a gap that is 0.09 eV wider.", "The band gap is direct, at the zone-boundary point k = (0, 0, 1.5). Both edges of the gap belong to the majority spin. r²SCAN puts the filled 5f levels of curium too high and the empty ones too low, so the real gap may be much wider than r²SCAN's, as it was by 1.5 to 2 eV in our tests of three dioxides. Here k is in the reciprocal axes of the conventional cell."]}, "run_times": {"relaxation_and_ground_state": ["r²SCAN single point, 2 runs (33 atoms, spin-polarised): 61 s (32 k-points, light settings) and 1.8 min (3×3×3 k-mesh) on 4 vCPUs (Intel Xeon).", "r²SCAN single point, 6 runs (spin-polarised): from 42 s (66 atoms, 16 k-points, light settings) to 1.9 min (66 atoms, 54 k-points) on 16 vCPUs (Intel Xeon), summing to 5.8 min.", "r²SCAN relaxation (33 atoms, 54 k-points, spin-polarised, 6 steps): 2.4 min on 16 vCPUs (Intel Xeon).", "r²SCAN single point with band energies, 3 runs (33 atoms, spin-polarised): from 23 s (32 k-points, bands at 9 k-points) to 2.1 min (108 k-points, bands at 52 k-points) on 16 vCPUs (Intel Xeon), summing to 3.5 min.", "r²SCAN+SOC single point with band energies, 2 runs (33 atoms, 32 k-points): 2.8 min (bands at 9 k-points) and 8.0 min (with a search for the band edges over many further k-points) on 16 vCPUs (Intel Xeon).", "Together these used 6.2 vCPU-hours."]}}